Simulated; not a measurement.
{"formula": "Mg2RhAu6", "space_group": "C2/m", "property": "electric field gradients and quadrupole couplings", "method": {"name": "r²SCAN", "program": "dft", "known_error": "These runs use's own PAW data, which differ from the ground state's."}, "notes": ["The gradients are for atoms at rest. Vzz is the tensor's principal value of largest size. A coupling is the size of eQVzz/h, for the isotope's tabulated quadrupole moment Q (Stone, IAEA, INDC(NDS)-0833, 2021). A site's number counts its element's sites in the structure's order.", "Spin–orbit coupling is left out, which can move the gradients at and beside Au. In our tests it moved some heavy elements' by next to nothing, and Bi's in Bi₂Se₃ by over half."], "caution": "Some of these results are doubtful; see the notes after them.", "values": {"sites": {"Mg": {"Vzz_1e21_V_per_m2": -0.45, "asymmetry": 0.6, "isotope": "25Mg", "quadrupole_coupling_size_MHz": 2.16, "highest_NQR_line_MHz": 0.609}, "Rh": {"Vzz_1e21_V_per_m2": -5.37, "asymmetry": 0.59}, "Au1": {"Vzz_1e21_V_per_m2": 11.3, "asymmetry": 0.44, "Vzz_axis": "along b", "isotope": "197Au", "quadrupole_coupling_size_MHz": 150, "highest_NQR_line_MHz": 77.2}, "Au2": {"Vzz_1e21_V_per_m2": -9.05, "asymmetry": 0.28, "Vzz_axis": "at 83° to its shortest bond (to Mg)", "isotope": "197Au", "quadrupole_coupling_size_MHz": 120, "highest_NQR_line_MHz": 60.6}, "Au3": {"Vzz_1e21_V_per_m2": 8.35, "asymmetry": 0.82, "Vzz_axis": "at 46° to its shortest bond (to Mg)", "isotope": "197Au", "quadrupole_coupling_size_MHz": 110, "highest_NQR_line_MHz": 61.0}}}, "structure": {"cell": {"a": 12.388, "b": 3.975, "c": 6.508, "beta": 108.53}, "sites": [["Mg", "4i", 0.4449, 0, 0.6913], ["Rh", "2a", 0, 0, 0], ["Au", "4i", 0.1039, 0, 0.6658], ["Au", "4i", 0.2167, 0, 0.3354], ["Au", "4i", 0.3349, 0, 0.9996]], "relaxed_in": "r²SCAN", "starting_structure": "a calculated one from the Alexandria database"}, "ground_state": {"method": "r²SCAN", "program": "dft", "energy_above_hull_meV_per_atom": 41, "magnetic_order": "none"}, "notes_on_the_results": {"notes": ["By Löwdin's projections in the DFT code, Au1's d orbitals hold 9.79 electrons, and dxy + dx²−y² − (dxz + dyz)/2 − dz² is −0.02, with z along the axis of Vzz; Au2's d orbitals hold 9.79 electrons, and dxy + dx²−y² − (dxz + dyz)/2 − dz² is +0.01, with z along the axis of Vzz; Au3's d orbitals hold 9.76 electrons, and dxy + dx²−y² − (dxz + dyz)/2 − dz² is −0.01, with z along the axis of Vzz. These counts move charge from anions to cations, so they compare only between sites with like neighbours, and to about 0.03 electron. A positive imbalance makes Vzz more positive, but uneven p orbitals, which aren't counted, often outweigh it.", "The gradient at Au1, Au2 and Au3 is less sure than the known error says. Those of linear gold(I) were 11 to 38% too small, and those of square-planar gold(III) up to 1.9 mm/s off, most of all where the measured one is near zero.", "At Mg and Rh, a coarser mesh of k-points may change the gradient by up to a quarter, or by 0.04 × 10²¹ V/m² where it is small.", "Where the asymmetry is near 1, Vzz's sign and axis say little."]}, "run_times": {"this_property": ["r²SCAN single point with electric field gradients (9 atoms, 3,087 k-points): 36 s on 16 vCPUs (Intel Xeon).", "r²SCAN single point with electric field gradients on a coarser k-mesh as a check (9 atoms, 1,280 k-points): 83 s on 4 vCPUs (Intel Xeon).", "r²SCAN single point (9 atoms, 640 k-points): 24 s on 16 vCPUs (Intel Xeon).", "Together these used 22 vCPU-minutes."]}}